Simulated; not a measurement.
{"formula": "RbNa(SH)2", "space_group": "I4/m", "property": "effective masses", "method": {"name": "r²SCAN without spin–orbit coupling or phonons, as the bare bands' conductivity masses, averaged over each edge's carriers at 300 K", "program": "The DFT code and BoltzTraP2 26.3.1", "known_error": "In our tests against HSE06 with spin–orbit coupling, r²SCAN's mean masses were 8% off for the electrons of 12 semiconductors and 13% off for the holes of nine, which were mostly too light."}, "notes": ["A carrier's mass is the harmonic mean over directions.", "The distance to the next band is the least at one k-point, among the states within 0.1 eV of the edge.", "Coordinates of k are in the reciprocal axes of the conventional cell.", "The remaining notes are on the crystal's structure and ground state.", "The gap in r²SCAN is typically 20 to 30% too narrow, by our tests."], "structure": {"cell": {"a": 7.846, "c": 8.244}, "sites": [["Rb", "4e", 0, 0, 0.2345], ["Na", "4d", 0, 0.5, 0.25], ["H", "8h", 0.2679, 0.3269, 0], ["S", "8h", 0.1684, 0.665, 0]], "relaxed_in": "r²SCAN", "starting_structure": "a calculated one, made by putting other elements into a structure from the Materials Project or the Crystallography Open Database and relaxing it with the learned potential PET-OMat"}, "values": {"electron_mass_mₑ": 0.38, "electron_masses_by_direction_mₑ": {"in the ab plane": 0.39, "along c": 0.37}, "electron_density_of_states_mass_mₑ": 0.37, "effective_density_of_conduction_states_at_300_K_per_cm3": 5.7e+18, "conduction_bottom_at": "Γ", "distance_to_the_next_conduction_band_eV": 1.43, "hole_mass_mₑ": 2.3, "hole_masses_by_direction_mₑ": {"in the ab plane": 1.6, "along c": 27}, "hole_density_of_states_mass_mₑ": 4.0, "effective_density_of_valence_states_at_300_K_per_cm3": 2e+20, "valence_top_at": "zone-boundary point k = (0, 0, 1)", "distance_to_the_next_valence_band_eV": 0.18}, "ground_state": {"method": "r²SCAN", "program": "dft", "energy_above_hull_meV_per_atom": 11, "magnetic_order": "none"}, "run_times": {"this_property": ["r²SCAN single point with band energies, 2 runs (12 atoms, 32 k-points): 13 s (bands at 36 k-points) and 15 s (bands at 30 k-points) on 4 vCPUs (Intel Xeon).", "r²SCAN single point with band energies, 4 runs (12 atoms, 32 k-points): from 10 s (bands at 320 k-points) to 24 s (bands at 173 k-points) on 16 vCPUs (Intel Xeon), summing to 67 s.", "BoltzTraP2, band interpolation and Boltzmann transport (12 atoms, 6 bands, 426 irreducible k-points): 13 s on 4 vCPUs (AMD EPYC).", "Together these used 21 vCPU-minutes."]}}